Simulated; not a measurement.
{"step": "Al(CH3CH(CH2)CH3)2(Me-amd)* → Al(CH3CH(CH2)CH3)(Me-amd)* + CH3CH(CH2)CH3*", "abbreviations": {"CH3CH(CH2)CH3": "isobutyl, C4H9", "Me-amd": "N,N'-dimethylacetamidinate, C4H9N2"}, "face": "IrAl(110)", "about": "Part of a network of reactions for the thermal atomic layer deposition of IrAl on itself. The slab was cut from the crystal at rev-vdW-DF2's lattice (a = 3.006 Å), and is 6.5 Å thick, with its lowest 50% of atoms held and Al and Ir outermost. In rev-vdW-DF2 it had the lowest surface energy, by only 1 to 3%, of 8 endings of 5 low-index faces that aren't polar, each in its smallest cell, at chemical potentials midway between those of the film's equilibria with its two neighbouring solids. In rev-vdW-DF2's tests of this slab with Cl, CO and an adatom, a finer k-mesh than the energies' moved an energy of adsorption by up to 0.04 eV (2.2%), a wider cell (where the site was the same) by 0.02 eV (1.0%), and more held layers by 0.08 eV (4.1%), where the percentages are of those energies' mean size.", "method": "Plane-wave PAW DFT in our DFT code. rev-vdW-DF2 made the structures and vibrations, from starts that learned potentials proposed, and r²SCAN+rVV10, optB88-vdW and RPBE are single points on those structures. optB88-vdW is close kin to rev-vdW-DF2, so their agreement shows little, and RPBE has no dispersion, so it binds large fragments too weakly. A star marks what is adsorbed. Each fragment is alone in its cell on a clean face, where a film that grows is crowded and rough. Energies are electronic, with no zero-point energy unless they say so. The slab is Al56Ir56, with its lowest 56 atoms held, in a cell of 1.79 nm² by 25 Å, with a dipole correction. Its k-mesh is 2×2 shifted for structures and 2×2 shifted for energies, which are extrapolated from a Gaussian smearing of 0.2 eV. Each energy had a search for lower electronic states. rev-vdW-DF2's also tested for a magnet, and the other methods have spin only where it found one. Wavenumbers are with the slab held still, so by the reduced mass the stretch of a bond to one of its atoms is too low, by up to about half where that atom is much the lighter. Reactants and products are each at their lowest found, and apart, from runs that aren't among those timed here. Free molecules and solids were relaxed in rev-vdW-DF2 too, in cells and meshes of their own, and each method has one cutoff for them and the slab. Atoms count as bonded within 1.22 times the sum of their covalent radii plus 0.1 Å, and hollows of different stacking aren't told apart.", "search": "The learned potential PET-MAD began 18 scans and 40 guesses with the bonds half made, and refined the lowest, which it also tried at 24 other places. Another learned potential climbed from 32 copies of the lowest tops. DFT tried 2 of the lowest paths, and a lower one may exist. Moves between sites and conformers are taken to be faster than the step. One calculator jumped between all these structures, which is the likely cause of any warning on its trajectory's energy.", "known_errors": ["Against 15 barriers of small molecules on Ru, Rh, Ir and NiAl, derived from measurements (three are those of functionals that match molecular beams, one of them RPBE), the mean absolute error was 0.41 eV (46% of the mean size) in rev-vdW-DF2, 0.50 (55%) in r²SCAN+rVV10, 0.35 (39%) in optB88-vdW and 0.16 (18%) in RPBE. On average rev-vdW-DF2 put the 7 from the gas 0.56 eV (77%) too low, the 5 splittings on the surface 0.29 eV (31%) too low and the 3 recombinations 0.28 eV (22%) too high. In rev-vdW-DF2, 29 differences between them of over 0.2 eV (0.87 on average) were 58% off, and 86% had the right sign. So rev-vdW-DF2 missed our pass mark (0.2 eV and 25%, with differences under 50% off and 85% right in sign). RPBE met it. Trends between faces are barely tested. No measured case had a halogen, a precursor or a large ligand, or was on Mo or a silicide.", "In all 26 whole reactions that were checked against tabulated enthalpies (of metal halides, carbonyls and RuO₄), all four methods put the way from the gaseous precursor to the film too far uphill, by a mean 1.6 to 1.9 eV a molecule (47% to 57% of the mean size). Their spread doesn't show this error, and how it's shared among the steps is unknown.", "A random 162 steps were searched again on PET-MAD alone, about three times as hard and from another seed. In rev-vdW-DF2 its top was over 0.1 eV lower (about 14% of a typical barrier) in 24, and that much higher in 11. Only 10 of the lower ones were converged saddles that lead to the products, and those were at most 0.5 eV lower.", "As a test of the program alone, VASP made r²SCAN+rVV10 single points on the same structures for 1099 steps of smaller fragments without spin. Its barriers differed from our DFT code's by a mean 0.004 eV (0.6% of their mean size), and by at most 0.03."], "outcome": "The top is a saddle that was converged on DFT's forces, with a negative curvature along its mode. DFT relaxations from its two sides gave the structures before and after it. Those could stop at 0.05 eV/Å, so either may be a shelf and no true minimum. The Al–C distance is already 2.56 Å in the minimum before this saddle, which is past what counts as a bond. DFT also followed that first stretch, and its top lies 0.01 eV lower in rev-vdW-DF2, though that is no converged saddle.", "top_above_the_reactants_eV": {"rev-vdW-DF2": 0.25, "r²SCAN+rVV10": 0.34, "optB88-vdW": 0.23, "RPBE": 0.2, "range": "0.14 eV, 55% of their mean size (0.11 eV without RPBE)"}, "top_above_the_free_molecule_eV": {"rev-vdW-DF2": -2.08, "r²SCAN+rVV10": -2.34, "optB88-vdW": -2.16, "RPBE": 0.28, "range": "2.62 eV, 153% of their mean size (0.26 eV without RPBE)", "signs": "differ, but only by RPBE's"}, "reaction_energy_eV": {"rev-vdW-DF2": -0.58, "r²SCAN+rVV10": -0.59, "optB88-vdW": -0.55, "RPBE": -0.78, "range": "0.23 eV, 37% of their mean size (0.04 eV without RPBE)", "signs": "agree"}, "rates": {"about": "By transition-state theory, at kT/h over the highest in free energy of the top and the two sides, with no tunnelling, diffusion or count of equivalent paths. Where two fragments meet, a constant is per site, and is to be multiplied by both coverages. The adsorbate's atoms vibrate harmonically on a rigid slab, with imaginary modes and those under 50 cm⁻¹ raised to that, which understates the entropy of what is loosely bound.", "°C": [200, 300, 400], "forward": {"rev-vdW-DF2_zero_point_change_to_the_top_eV": 0.02, "rev-vdW-DF2_prefactor_over_the_top_at_300_°C_per_s": "1.0e+13", "log10_rate_constant_per_s": {"rev-vdW-DF2": [10.1, 10.6, 11.0], "r²SCAN+rVV10": [9.1, 9.8, 10.3], "optB88-vdW": [10.2, 10.8, 11.1], "RPBE": [10.6, 11.0, 11.3], "range": [1.5, 1.2, 1.0], "range_without_RPBE": [1.1, 1.0, 0.8]}}, "backward": {"rev-vdW-DF2_zero_point_change_to_the_top_eV": 0.08, "rev-vdW-DF2_prefactor_over_the_top_at_300_°C_per_s": "3.0e+11", "log10_rate_constant_per_s": {"rev-vdW-DF2": [1.8, 3.5, 4.6], "r²SCAN+rVV10": [0.8, 2.6, 3.9], "optB88-vdW": [2.4, 3.9, 5.0], "RPBE": [0.2, 2.1, 3.5], "range": [2.2, 1.8, 1.5], "range_without_RPBE": [1.6, 1.3, 1.1]}}, "from_the_gas": {"about": "Of an ideal gas that is trapped at every collision, and then either leaves or takes this step, on 15 sites a nm².", "collisions_per_site_and_s_at_10_Pa": [5400.0, 4900.0, 4500.0], "log10_chance_per_collision": {"rev-vdW-DF2": [0.0, 0.0, 0.0], "r²SCAN+rVV10": [0.0, 0.0, 0.0], "optB88-vdW": [0.0, 0.0, 0.0], "RPBE": [-12.1, -11.4, -10.9], "range": [12.1, 11.4, 10.9], "range_without_RPBE": [0.0, 0.0, 0.0]}}}, "in_rev-vdW-DF2": {"apart": {"Al(CH3CH(CH2)CH3)2(Me-amd)*": "Al to 1 Al and 1 Ir; N to 1 Al; N to 1 Ir", "Al(CH3CH(CH2)CH3)(Me-amd)*": "Al to 1 Al and 1 Ir; N to 1 Al", "CH3CH(CH2)CH3*": "C to 1 Ir"}, "along_the_path": {"before": {"eV_against_the_top_on_the_structures_mesh": -0.02, "parting_Al1–C2_Å": 2.56, "bonded": "Al to 1 Al and 2 Ir; C to 1 Ir; N to 1 Al (×2)"}, "top": {"eV_against_the_top_on_the_structures_mesh": 0.0, "parting_Al1–C2_Å": 2.72, "bonded": "Al to 1 Al and 2 Ir; C to 1 Ir; N to 1 Al"}, "after": {"eV_against_the_top_on_the_structures_mesh": -0.67, "parting_Al1–C2_Å": 3.45, "bonded": "Al to 1 Al and 1 Ir; C to 1 Ir; N to 1 Al"}}, "at_the_top": {"bonds_to_the_slab_Å": {"Al1–Ir(s)": [2.42, 2.96], "Al1–Al(s)": [2.84], "C2–Ir(s)": [2.23], "N38–Al(s)": [2.0]}, "own_bonds_Å": {"C2–C5": 1.55, "C5–C7": 1.53, "C5–C11": 1.52, "Al1–C15": 2.0, "C15–C18": 1.54, "C18–C20": 1.53, "C18–C24": 1.53, "Al1–N32": 1.99, "C28–N32": 1.47, "N32–C33": 1.36, "C33–C34": 1.5, "C33–N38": 1.33, "N38–C39": 1.47}, "bader_charge_e": 0.18, "bader_charges_e": {"Al1": 2.15, "C2": -0.19, "C5": 0.07, "C7": 0.02, "C11": 0.01, "C15": -0.64, "C18": 0.08, "C20": 0.01, "C24": 0.03, "C28": 0.32, "N32": -1.38, "C33": 0.99, "C34": 0.01, "N38": -1.34, "C39": 0.31}, "work_function_eV": {"clean": 5.18, "with_it": 4.22}, "d_band_centre_of_the_bonded_atoms_when_clean_eV": -1.7, "largest_move_of_a_slab_atom_Å": 0.45, "wavenumbers_cm-1": "14i 35 48 60 63 66 83 89 97 105 108 124 143 147 163 172 182 206 209 221 227 236 241 254 267 293 301 310 333 358 376 379 401 403 414 424 521 537 538 607 619 630 659 806 808 810 881 894 920 934 938 941 948 998 1004 1024 1029 1048 1066 1081 1088 1105 1130 1135 1142 1145 1153 1179 1182 1219 1269 1294 1302 1312 1331 1342 1343 1361 1361 1362 1374 1379 1384 1403 1413 1414 1418 1425 1429 1432 1433 1440 1443 1445 1447 1449 1450 1458 1506 2748 2767 2826 2900 2901 2905 2912 2919 2921 2923 2946 2959 2964 2965 2966 2979 2981 2981 2986 2986 2990 2994 2996 3000 3005 3054 3078", "structure_Å": "Al1 0.00 0.00 2.04; C2 -2.48 -1.10 2.23; H3 -2.62 -2.18 2.36; H4 -1.67 -0.88 2.98; C5 -3.72 -0.42 2.84; H6 -4.55 -0.44 2.10; C7 -4.24 -1.25 4.02; H8 -3.47 -1.33 4.81; H9 -5.13 -0.79 4.47; H10 -4.51 -2.27 3.70; C11 -3.53 1.04 3.26; H12 -2.85 1.11 4.12; H13 -4.49 1.49 3.55; H14 -3.12 1.66 2.45; C15 0.13 1.06 3.73; H16 -0.78 0.98 4.35; H17 0.91 0.50 4.27; C18 0.55 2.54 3.62; H19 1.16 2.67 2.70; C20 -0.66 3.47 3.51; H21 -1.30 3.21 2.65; H22 -1.28 3.40 4.42; H23 -0.35 4.52 3.38; C24 1.44 2.96 4.80; H25 0.89 2.86 5.75; H26 2.34 2.34 4.86; H27 1.76 4.02 4.70; C28 0.22 -2.87 3.11; H29 0.04 -2.75 4.19; H30 -0.74 -3.01 2.61; H31 0.79 -3.80 2.94; N32 0.90 -1.71 2.53; C33 2.16 -1.45 2.98; C34 2.75 -2.30 4.07; H35 2.72 -3.35 3.74; H36 3.79 -2.04 4.28; H37 2.17 -2.24 5.00; N38 2.85 -0.45 2.42; C39 4.01 0.09 3.12; H40 4.17 1.12 2.76; H41 4.94 -0.47 2.91; H42 3.85 0.14 4.21; Al(s) 0.56 -1.90 0.00; Ir(s) 0.51 0.76 -0.20; Ir(s) -1.97 -0.99 0.07; Al(s) 2.88 -0.14 0.44"}}, "notes": ["Whatever has over nine atoms other than H is in a wider cell than the rest. Each energy is taken against its own cell's clean slab.", "No barrier was sought between the gas and its adsorbed state."], "run_times": ["a search for a fragment's poses with the learned potential PET-MAD (154 atoms): 2,173 s on 16 vCPUs (Intel Xeon).", "a search for a step's saddles with the learned potential PET-MAD (154 atoms): 2,067 s on 16 vCPUs (AMD EPYC).", "rev-vdW-DF2 search for a saddle and its ends in our DFT code, with the learned potential PET-MAD choosing the steps, 2 runs (154 atoms): 667 to 2,943 s each on 16 vCPUs (AMD EPYC, Intel Xeon).", "rev-vdW-DF2 relaxation of a slab in our DFT code (112 atoms): 81 s on 16 vCPUs (AMD EPYC).", "rev-vdW-DF2 single point on a slab in our DFT code, with a search for lower electronic states, 3 runs (112 to 154 atoms): 57 to 1,124 s each on 16 vCPUs (AMD EPYC, Intel Xeon).", "r²SCAN+rVV10 single point on a slab in our DFT code, with a search for lower electronic states, 2 runs (112 to 154 atoms): 245 to 422 s each on 16 vCPUs (AMD EPYC, Intel Xeon).", "optB88-vdW single point on a slab in our DFT code, with a search for lower electronic states, 2 runs (112 to 154 atoms): 75 to 92 s each on 16 vCPUs (AMD EPYC, Intel Xeon).", "RPBE single point on a slab in our DFT code, with a search for lower electronic states, 2 runs (112 to 154 atoms): 50 to 53 s each on 16 vCPUs (AMD EPYC).", "searches for saddles and their ends with a learned potential, and not DFT (154 atoms): 49 s on one shared H100.", "rev-vdW-DF2 force constants of an adsorbate by finite differences in our DFT code, 7 runs (154 atoms): 864 to 2,379 s each on 16 vCPUs (AMD EPYC, Intel Xeon)."]}